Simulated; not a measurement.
{"formula": "SrIrO4", "space_group": "C2/c", "property": "vacancy", "of": {"defect": "Sr vacancy", "charge": 0}, "method": {"name": "r²SCAN supercell, relaxed in a fixed cell", "program": "dft", "known_error": "In 25 pure metals the vacancy's energy was 0.3 eV from the measured one on average and up to 1.1 eV off, and five vacancies other than O's in compounds with a gap were 0.2 to 1.1 eV too low; no alloy or metallic compound was checked, and of magnetic compounds only two oxides, whose O vacancies were 0.3 and 0.9 eV too high."}, "notes": ["It is in an antiferromagnetic supercell of 72 atoms that repeats every 10.5 Å.", "In the compound the chemical potential of Sr is at most its element's, and wherever it is lower, the vacancy costs less by as much.", "Only the neutral defect was calculated, though in a crystal with a gap a charged one may cost less.", "The values leave out spin–orbit coupling.", "The remaining notes are on the crystal's structure and ground state.", "The magnetic orders were compared without spin–orbit coupling, which is strong on Ir, and can change which is lowest.", "r²SCAN can choose the wrong magnetic order, or give one to a crystal that really has none."], "caution": "Some of these results are doubtful; see the notes after them.", "structure": {"cell": {"a": 5.438, "b": 13.1, "c": 5.071, "beta": 91.57}, "sites": [["Sr", "4e", 0, 0.1659, 0.25], ["Ir", "4e", 0, 0.4326, 0.25], ["O", "8f", 0.1864, 0.4551, 0.5762], ["O", "8f", 0.2239, 0.3346, 0.1533]], "relaxed_in": "r²SCAN", "starting_structure": "a calculated one from the Alexandria database"}, "values": {"formation_energy_with_its_atom_put_in_its_element_eV": 8.6, "the_same_with_no_atom_moved_eV": 9.44, "element_as": "fcc Sr (space group Fm-3m, ferromagnetic in r²SCAN, unlike the real metal; the moments lower that metal by about 8 meV per Sr atom)", "change_of_net_moment_muB": 0.0}, "ground_state": {"method": "r²SCAN", "program": "dft", "energy_above_hull_meV_per_atom": 22, "magnetic_order": "antiferromagnetic"}, "notes_on_the_results": {"notes": ["Relaxing moves the nearest atoms: 6 O by 0.13 to 0.29 Å outwards. The distances that shorten by 0.4 Å or more, to under 3.6 Å, are 2 O–Sr from 3.34 to 2.85 Å.", "The crystal's gap in r²SCAN is 0.75 eV, and the vacancy leaves 1.0 empty states in it, about 0.5 eV above the valence band, and 1.0 empty states about 0.1 eV above the valence band.", "Many real oxides, nitrides and halides trap a hole on one or two anions beside a cation's vacancy, and a functional without exact exchange tends to spread it. So such a vacancy's empty levels may lie much deeper in the gap, and nothing here shows that it is a shallow acceptor.", "A learned potential (PET-OMat) gave DFT its first guess, and found no other low minimum by pushing the atoms around this vacancy. From the undistorted crystal, DFT reached the same energy. Four further starting structures for DFT had a new bond between two of the vacancy's anions. Those gave no clearly lower form. Also relaxed: the same site from a starting structure with bonded anions, 1.43 eV higher (its largest move is O's 0.71 Å and its shortest new contact is O–O at 1.42 Å); the same site from a starting structure with bonded anions, 2.32 eV higher (its largest move is O's 1.37 Å, its shortest new contact is O–O at 1.40 Å and its highest filled level lies about 0.3 eV above the valence band).", "The remaining notes are on the crystal's structure and ground state.", "Another structure of this formula, one built by analogy with a form of SrUO₄, in space group Pbcm, lies 9 meV per atom below the crystal.", "Without a U, the gap in r²SCAN of a compound with moments on an open d shell can be several times too narrow."]}, "run_times": {"this_property": ["The learned potential PET-OMat, relaxations of a supercell with a vacancy (71 atoms, 1 defect position): 2.2 min on 16 vCPUs (AMD EPYC).", "r²SCAN relaxation in a fixed cell, 7 runs (12 k-points, spin-polarised): from 82 s (72 atoms, 6 steps) to 4.5 min (71 atoms, 10 steps) on 16 vCPUs (AMD EPYC), summing to 19 min.", "r²SCAN single point, 8 runs (spin-polarised): from 25 s (12 atoms, 216 k-points) to 2.1 min (71 atoms, 36 k-points) on 16 vCPUs (AMD EPYC), summing to 8.1 min.", "r²SCAN single point (12 atoms, 72 k-points, spin-polarised): 34 s on 4 vCPUs (AMD EPYC).", "Together these used 7.9 vCPU-hours.", "Its runs, timed or not, include those on the perfect crystal, but not any shared ones behind its element's energy."]}}